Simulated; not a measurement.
{"formula": "Rb2PdBr6", "space_group": "Fm-3m", "property": "surface energy and band edges", "of": {"face": "(1 1 1)", "termination": "RbBr3, with Pd at 1.45 Å beneath it as cut"}, "method": {"name": "r²SCAN+rVV10 on a slab, with HSE06 for the band edges that are marked so", "program": "dft", "known_error": "In our tests on ten faces, ionisation energies were on average 0.4 eV off in HSE06 and 0.8 in r²SCAN, and up to 1.1 and 1.7 too low (MgO), and seven faces' affinities 0.3 and 0.4 eV off on average, and up to 0.9 and 1.2; the surface energy is untested."}, "notes": ["The cut breaks 13.0 Rb–Br (3.65 Å) bonds per nm², for the two new faces together.", "The slab is bare and stoichiometric. A learned potential (PET-OMat) chose its cut and starting positions, from which r²SCAN+rVV10 relaxed it, with its middle held. A reconstruction may have been missed."], "caution": "The crystal's structure or ground state is in some doubt; see the notes after the results.", "values": {"surface_energy_J_per_m2": 0.18, "ionisation_energy_eV": 6.33, "electron_affinity_eV": 5.75, "ionisation_energy_hse06_eV": 6.8, "electron_affinity_hse06_eV": 5.5, "gap_at_face_eV": 0.57, "tensile_surface_stress_averaged_over_directions_N_per_m": 0.1, "outer_atoms_move_out_from_slab_middle_A": {"Br": 0.01, "Rb": -0.18}}, "structure": {"cell": {"a": 10.308}, "sites": [["Rb", "8c", 0.25, 0.25, 0.25], ["Pd", "4a", 0, 0, 0], ["Br", "24e", 0.241, 0, 0]], "relaxed_in": "r²SCAN+rVV10", "starting_structure": "a calculated one from the Materials Project", "slab": {"atoms": 36, "thickness_A": 23.8, "surface_cell": {"a": 7.29, "b": 7.29, "gamma": 120.0}}}, "ground_state": {"method": "r²SCAN+rVV10", "program": "dft", "energy_above_hull_meV_per_atom": 0, "magnetic_order": "none"}, "notes_on_the_results": {"notes": ["The remaining notes are on the crystal's structure and ground state.", "In our tests on compounds of Rh, Ir, Pd, Pt or Au with oxygen or a halogen, so narrow a gap in r²SCAN+rVV10 was typically 45 to 65% narrower than HSE06's, which may itself be too wide."]}, "run_times": {"this_property": ["The learned potential PET-OMat, first guess at the structure, which DFT may not use (9 atoms): 11 s on 4 vCPUs (AMD EPYC).", "The learned potential PET-OMat, screening and relaxations of candidate slabs, 3 runs (at most 128 atoms): from 39 s (1 face) to 3.6 min (7 faces) on 16 vCPUs (AMD EPYC), summing to 5.5 min.", "r²SCAN+rVV10 relaxation in a fixed cell, 6 runs (cell with vacuum): from 13 s (36 atoms, 16 k-points, 2 steps) to 83 s (72 atoms, 8 k-points, 4 steps) on 16 vCPUs (AMD EPYC), summing to 3.6 min.", "r²SCAN+rVV10 single point, 7 runs (cell with vacuum): from 11 s (27 atoms, 16 k-points) to 65 s (72 atoms, 8 k-points) on 16 vCPUs (AMD EPYC), summing to 3.4 min.", "r²SCAN+rVV10 single point, 5 runs: from 14 s (9 atoms, 96 k-points) to 34 s (27 atoms, 6 k-points, cell with vacuum) on 4 vCPUs (AMD EPYC), summing to 1.9 min.", "r²SCAN+rVV10 single point with band energies, 3 runs (cell with vacuum): from 20 s (36 atoms, 16 k-points, bands at 7 k-points) to 1.8 min (72 atoms, 8 k-points, bands at 15 k-points) on 16 vCPUs (AMD EPYC), summing to 2.7 min.", "r²SCAN+rVV10 single point with band energies (9 atoms, 4×4×4 k-mesh, bands at 1 k-point): 8 s on 4 vCPUs (AMD EPYC).", "HSE06 single point (9 atoms, 4×4×4 k-mesh): 17 s on 16 vCPUs (Intel Xeon).", "HSE06 single point, 3 runs (cell with vacuum): from 43 s (27 atoms, 9 k-points) to 2.2 min (45 atoms, 3 k-points) on 16 vCPUs (AMD EPYC), summing to 4.0 min.", "Together these used 5.4 vCPU-hours.", "These runs were for 3 cuts of its faces together."]}}